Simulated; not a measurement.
{"formula": "Zr3PdO", "space_group": "Cmcm", "property": "Bader charges", "method": {"name": "r²SCAN, with Bader's analysis of the density", "program": "our DFT code", "known_error": "In our tests on over 100 crystals, our DFT code's and VASP's mean charges of an element differed by 0.01 e in the median, and by about 0.3 e at most, in perchlorates, where our DFT code's match a calculation with all the electrons."}, "notes": ["Sites are numbered by element in the order of the structure's list, and are given only where an element's atoms differ by 0.05 e or more.", "A Bader charge is not an oxidation state: in a salt it's usually smaller, and in an alloy it also counts how the atoms share the space.", "Our own script averages the atoms' charges, and gives any maximum of the density on a bond between two like atoms of a non-metal or metalloid to those atoms.", "Electrons between the atoms, as in an electride, count as an atom's unless the density has a maximum there."], "structure": {"cell": {"a": 3.375, "b": 11.203, "c": 9.006}, "sites": [["Zr", "4c", 0, 0.0561, 0.25], ["Zr", "8f", 0, 0.3701, 0.0524], ["Pd", "4c", 0, 0.7569, 0.25], ["O", "4a", 0, 0, 0]], "relaxed_in": "r²SCAN", "starting_structure": "a calculated one from the Open Quantum Materials Database"}, "values": {"mean_charges_e": {"Zr": 1.23, "Pd": -2.18, "O": -1.52}, "charges_of_unlike_sites_e": {"Zr1": 1.16, "Zr2": 1.27}, "mean_basin_volumes_Å3": {"Zr": 16.2, "Pd": 25.8, "O": 10.7}}, "ground_state": {"method": "r²SCAN", "program": "our DFT code", "energy_above_hull_meV_per_atom": 0, "magnetic_order": "none"}, "run_times": {"this_property": ["Our DFT code, r²SCAN single point with Bader charges (10 atoms, 576 k-points): 36 s on 4 vCPUs (AMD EPYC)."]}}